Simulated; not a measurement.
{"series": "Hf0.5Zr0.5O2 with 4 Ti on cation sites, in a cell of 32 formula units, as a (001) film", "what_changes": "the strain", "about": "These values are gathered from the members' own records, and the series may have further members that aren't given here. A pair of members is compared in the methods that have both. The methods disagree on it if two put it in opposite orders, each by more than any stated margin, and it's otherwise too close to tell if one is within that margin. Signs are counted likewise. A percentage is null where the mean size is within the margin. Agreement between methods doesn't show that they're right.", "quantities": [{"quantity": "the monoclinic (P2₁/c) phase's energy over that of the polar phase in the film's named orientation, in meV per formula unit"}, {"quantity": "the tetragonal (P4₂/nmc) phase's energy over that of the polar phase in the film's named orientation, in meV per formula unit"}, {"quantity": "the best-oriented polar phase's energy over that of the polar phase in the film's named orientation, in meV per formula unit"}, {"quantity": "the polar phase's gap, in eV", "methods_and_checks": ["DFT, from structures that the learned potential PET-MAD proposed. Each semilocal functional has its own relaxations, and any other method is a single point on those of r²SCAN+rVV10. A film is a bulk cell, strained from its own composition's stress-free polar phase. The gap counts a defect's level. The nearest checks against measurements follow. The HSE06 gap, against a film of Hf0.5Zr0.5O2: 6% too high on 1 value (mark 10%). This met our marks."], "agreement": {"margin": 0.03, "all methods": {"on_each_pair's_order": {"agree": 0, "disagree": 0, "too_close_to_tell": 3}}, "PBEsol against r²SCAN+rVV10": {"on_each_pair's_order": {"agree": 2, "disagree": 0, "too_close_to_tell": 1}, "mean_difference": -0.393, "mean_absolute_difference_as_percent_of_the_mean_size": 11.7}, "LDA against r²SCAN+rVV10": {"on_each_pair's_order": {"agree": 0, "disagree": 0, "too_close_to_tell": 3}, "mean_difference": -0.39, "mean_absolute_difference_as_percent_of_the_mean_size": 11.6}, "HSE06 against r²SCAN+rVV10": {"on_each_pair's_order": {"agree": 2, "disagree": 0, "too_close_to_tell": 1}, "mean_difference": 1.28, "mean_absolute_difference_as_percent_of_the_mean_size": 37.9}, "r²SCAN against r²SCAN+rVV10": {"on_each_pair's_order": {"agree": 0, "disagree": 0, "too_close_to_tell": 1}, "mean_difference": -0.005, "mean_absolute_difference_as_percent_of_the_mean_size": 0.7}}}, {"quantity": "the barrier to uniform reversal by the tetragonal structure, in meV per formula unit"}, {"quantity": "the barrier to uniform reversal across the cation planes, in meV per formula unit"}, {"quantity": "the barrier on the lowest free path found, in meV per formula unit"}, {"quantity": "the polarisation that reverses by the tetragonal structure, in μC/cm²", "methods_and_checks": ["DFT, from structures that the learned potential PET-MAD proposed. Each semilocal functional has its own relaxations, and any other method is a single point on those of r²SCAN+rVV10. A film is a bulk cell, strained from its own composition's stress-free polar phase. The nearest checks against measurements follow, for r²SCAN+rVV10. The polarisation by the tetragonal route, against spontaneous ones inferred from Y-doped HfO2 films: 12% off on 3 values (mark 20%). This met our marks. That polarisation, against √3 times the remanent one of (111) HfO2 films with Ce, Y or Zr: 2.1 times as large on 5 values (mark 20%); the changes are 46% off; 2 of 2 go the right way. This missed our marks. A remanent value counts only the part of a film that is polar and switches."], "agreement": {"margin": 0.3, "all methods": {"on_each_pair's_order": {"agree": 1, "disagree": 0}}, "r²SCAN against r²SCAN+rVV10": {"on_each_pair's_order": {"agree": 1, "disagree": 0}, "mean_difference": -3.55, "mean_absolute_difference_as_percent_of_the_mean_size": 6.1}, "PBEsol against r²SCAN+rVV10": {"on_each_pair's_order": {"agree": 1, "disagree": 0}, "mean_difference": 0.75, "mean_absolute_difference_as_percent_of_the_mean_size": 1.3}, "LDA against r²SCAN+rVV10": {"on_each_pair's_order": {"agree": 1, "disagree": 0}, "mean_difference": 3.55, "mean_absolute_difference_as_percent_of_the_mean_size": 6.1}}}, {"quantity": "the polarisation that reverses across the cation planes, in μC/cm²", "methods_and_checks": ["DFT, from structures that the learned potential PET-MAD proposed. Each semilocal functional has its own relaxations, and any other method is a single point on those of r²SCAN+rVV10. A film is a bulk cell, strained from its own composition's stress-free polar phase. The nearest checks against measurements follow, for r²SCAN+rVV10. The polarisation by the tetragonal route, against spontaneous ones inferred from Y-doped HfO2 films: 12% off on 3 values (mark 20%). This met our marks. That polarisation, against √3 times the remanent one of (111) HfO2 films with Ce, Y or Zr: 2.1 times as large on 5 values (mark 20%); the changes are 46% off; 2 of 2 go the right way. This missed our marks. A remanent value counts only the part of a film that is polar and switches."], "agreement": {"margin": 0.3, "all methods": {"on_each_pair's_order": {"agree": 3, "disagree": 0}}, "PBEsol against r²SCAN+rVV10": {"on_each_pair's_order": {"agree": 3, "disagree": 0}, "mean_difference": -0.8, "mean_absolute_difference_as_percent_of_the_mean_size": 1.1}, "LDA against r²SCAN+rVV10": {"on_each_pair's_order": {"agree": 3, "disagree": 0}, "mean_difference": -3.07, "mean_absolute_difference_as_percent_of_the_mean_size": 4.5}, "r²SCAN against r²SCAN+rVV10": {"on_each_pair's_order": {"agree": 1, "disagree": 0}, "mean_difference": 2.8, "mean_absolute_difference_as_percent_of_the_mean_size": 4.1}}}]}